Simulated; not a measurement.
{"material": "amorphous SiO₂/largely crystalline HfO₂ with an oxide layer of 75% Rb and 25% Ti", "family": "dipole layers between amorphous silica and largely crystalline hafnia", "design": {"dopant": "Ti", "codopant": "Rb", "share": 75}, "added_cations_1e14_per_cm2": {"Rb": 5.44, "Ti": 1.81}, "method": "Learned potentials made this structure. NEP89 quenched the two films, and PET-MAD relaxed them, and then, with every mass set to 25 u, melted the middle of the stack at 5000 K, held it at 3200 K for 4.5 ps, cooled it to 1400 K in 9 ps and then to 100 K, and relaxed it. r²SCAN at 500 eV (PAW, Γ point, dipole correction) then relaxed it for up to 12 steps, towards 0.12 eV/Å. Atoms tagged 0 stayed where the potentials put them, and those tagged 2 moved as one body. The undoped stacks' and crystalline oxides' values were calculated beforehand in the DFT code, with the same PAW files. A threshold shift is the vacuum step of a blank, which is the same stack with a layer of HfO₂, less this stack's.", "check_against_measurements": "This method missed its check: for six elements, differences between mean shifts were 0.32 V off, where 0.25 was allowed and predicting no change gives 0.44. That supports a large change's direction, and not its size. The other quantities are unchecked. No measured shift was compared for Rb. Measured with Ti alone, in other stacks: about +0.25 V for 1 nm of its oxide (Maeng et al., Applied Physics Letters 96, 082905, 2010).", "limits": "There is no silicon channel, gate metal or fixed charge, and the layer was put at the interface by hand. The potentials have no explicit long-range electrostatics. PET-MAD's energies favour large dipoles more than r²SCAN's do, so it probably exaggerates differences between layers. The slab's free faces can set its gap. The melt's height is fixed by an assumed volume for each oxide, which the added thickness mostly repeats.", "note": "This is one small glass. Its step scatters from glass to glass by 0.6 to 1.2 V, depending on the layer, so only the mean of many is a prediction. A state's shares are as the DFT code divides it among the atoms, and another division would give other shares.", "zero_of_the_shifts": "The blank only adds HfO₂ to HfO₂, which should shift nothing, yet its vacuum step lies 0.26 ± 0.05 V from that of the stack with no layer, for an unknown cause. So the zero of these shifts is unsure by about that much, and those from the blank were mostly more negative than the measured ones.", "threshold_shift_of_all_cells_V": {"mean": -1.564, "standard_error": 0.106, "cells": 126, "mean_from_the_stack_with_no_layer": -1.302}, "r2SCAN": {"vacuum_step_hafnia_less_silica_eV": 0.386, "slab_gap_eV": 2.862, "highest_filled_state_shares": {"O": 0.94, "Si": 0.0, "Hf": 0.06, "Rb": 0.0, "Ti": 0.0}, "lowest_empty_state_shares": {"O": 0.19, "Si": 0.02, "Hf": 0.0, "Rb": 0.0, "Ti": 0.79}, "threshold_shift_V": -1.159, "largest_force_left_eV_per_angstrom": 0.109, "dopants": {"Rb": {"effective_coordination_number": 4.92, "oxygen_bond_angstrom": 2.924, "share_of_its_oxygens_on_Si": 0.6, "share_of_its_oxygens_on_Hf": 0.52}, "Ti": {"effective_coordination_number": 4.38, "oxygen_bond_angstrom": 1.872, "share_of_its_oxygens_on_Si": 0.4, "share_of_its_oxygens_on_Hf": 0.7}}, "Si_O_Si_bridges": 43, "oxygens_on_one_Si": 9, "O_O_bonds": 0}, "structure_from_the_learned_potentials": {"cell_angstrom": [10.5, 10.5, 29.0], "elements": "O O O O O O Si O O O O Si O Si O O O O O O Si Si O O O Si O O Si Si O O Si O O O Si Si O O O Si O Si O Si O O O O O Si Si Si O O Si Si O Si O Si O Si O O O Si O O O Si O O O Hf O O O Hf Hf Hf O O O Hf Hf O O O O O O O O O O O Hf O O Hf O Hf O Hf O O Hf Hf O O Hf O O Hf Hf Hf O O O O O Hf Hf Hf O O O O O O Hf O O O Hf Hf O O Hf Hf O O Rb Rb Rb O O O Rb Ti Rb O Ti Rb O O O", "tags": "100011010110110101000100011010111101001101001011100110001101101100100010121122221211212212122221111112212112212121122112222121111212211211122212111111111111111", "positions_angstrom": [[8.683, 7.019, 12.63], [0.661, 9.747, 7.976], [6.392, 0.08, 5.711], [7.056, 6.276, 7.601], [9.737, 1.964, 11.347], [6.619, 4.13, 9.328], [3.548, 4.322, 8.223], [1.03, 7.994, 12.626], [1.014, 5.761, 5.353], [2.111, 8.71, 10.144], [9.617, 9.776, 11.843], [2.032, 4.522, 5.652], [5.324, 7.056, 10.526], [7.053, 10.212, 9.49], [0.21, 8.219, 5.858], [8.464, 2.386, 9.304], [8.786, 9.761, 6.701], [3.578, 5.459, 9.341], [6.623, 9.384, 8.126], [3.448, 2.837, 8.87], [7.683, 5.137, 8.532], [5.795, 8.181, 11.568], [4.848, 4.446, 7.254], [6.923, 8.059, 5.776], [3.56, 4.6, 5.0], [10.306, 5.746, 9.262], [2.925, 6.637, 11.56], [0.083, 6.417, 7.765], [1.659, 9.967, 9.221], [8.781, 2.547, 7.726], [8.655, 10.432, 9.652], [6.991, 5.072, 12.919], [1.609, 7.54, 11.182], [6.531, 9.342, 10.778], [0.452, 0.403, 5.598], [1.255, 3.506, 12.06], [10.4, 6.648, 6.155], [6.131, 1.59, 6.279], [0.19, 4.189, 9.66], [9.221, 4.459, 11.722], [1.228, 3.154, 5.203], [10.442, 3.497, 11.202], [7.602, 1.926, 6.838], [0.953, 1.858, 6.164], [0.537, 6.687, 10.351], [5.069, 4.354, 5.647], [8.696, 5.909, 9.516], [5.384, 8.179, 13.034], [6.657, 2.835, 11.547], [2.431, 1.623, 6.774], [10.278, 2.245, 7.218], [8.586, 5.411, 12.838], [6.997, 2.655, 9.98], [3.51, 1.493, 7.966], [5.62, 2.829, 5.327], [5.017, 1.381, 7.432], [9.784, 0.453, 10.76], [5.881, 3.948, 12.494], [8.871, 6.285, 5.668], [4.147, 5.934, 10.76], [0.817, 0.455, 10.178], [7.275, 6.494, 6.01], [5.099, 3.338, 13.701], [9.456, 5.705, 15.682], [2.263, 4.556, 7.264], [8.531, 4.134, 7.594], [6.314, 1.178, 9.666], [10.399, 9.663, 6.531], [6.222, 5.468, 5.255], [3.064, 0.186, 8.775], [4.739, 4.692, 11.562], [7.186, 9.444, 6.59], [9.21, 9.55, 18.406], [4.044, 10.255, 23.987], [5.913, 9.608, 18.632], [9.289, 8.156, 19.921], [9.281, 2.609, 21.986], [7.541, 7.815, 23.942], [7.546, 10.258, 23.99], [5.792, 3.856, 23.57], [5.578, 2.872, 19.796], [7.543, 1.198, 22.465], [0.555, 1.429, 20.332], [9.017, 4.58, 19.108], [4.042, 2.562, 23.937], [0.646, 0.052, 18.481], [4.047, 6.442, 22.464], [9.294, 0.078, 22.176], [3.992, 9.195, 20.028], [4.041, 5.006, 23.995], [0.449, 6.632, 20.334], [2.287, 2.602, 21.985], [0.547, 5.002, 24.0], [9.289, 7.856, 21.984], [5.796, 0.079, 22.172], [7.509, 6.719, 20.252], [6.362, 4.232, 18.631], [2.021, 6.659, 18.206], [2.348, 7.898, 19.763], [7.587, 1.825, 20.272], [7.261, 8.067, 15.742], [5.796, 9.108, 23.562], [5.79, 2.606, 21.982], [7.59, 0.324, 18.822], [7.542, 5.007, 23.999], [0.394, 5.603, 18.487], [0.597, 9.149, 20.001], [0.537, 2.56, 23.94], [9.291, 3.857, 23.574], [5.72, 8.012, 19.931], [5.795, 5.327, 22.18], [4.028, 1.331, 20.33], [7.544, 6.446, 22.47], [4.098, 6.76, 20.354], [5.696, 1.514, 18.344], [2.297, 9.104, 23.562], [0.548, 6.44, 22.467], [9.505, 2.797, 19.838], [7.491, 10.308, 16.771], [2.303, 7.851, 21.978], [7.536, 2.564, 23.942], [4.051, 7.813, 23.935], [9.295, 5.33, 22.187], [4.014, 0.061, 18.537], [4.043, 1.193, 22.462], [9.115, 8.906, 16.338], [7.623, 9.349, 20.29], [6.055, 7.233, 17.99], [9.337, 7.053, 18.127], [0.552, 7.81, 23.934], [4.562, 9.777, 16.509], [2.295, 5.324, 22.177], [9.294, 9.109, 23.567], [3.874, 3.862, 19.705], [0.149, 4.973, 16.504], [0.545, 10.251, 23.993], [7.515, 5.738, 18.334], [2.388, 2.645, 19.87], [8.022, 5.413, 16.375], [2.292, 0.076, 22.174], [0.543, 1.192, 22.467], [2.293, 3.856, 23.57], [2.338, 1.414, 18.254], [5.796, 7.855, 21.978], [1.879, 5.162, 13.992], [10.008, 2.052, 15.456], [5.84, 1.736, 15.622], [9.333, 9.599, 14.415], [9.934, 7.236, 15.318], [9.366, 4.956, 14.201], [5.598, 5.995, 15.139], [6.132, 8.925, 16.835], [2.284, 8.552, 15.597], [0.858, 3.834, 19.355], [9.736, 8.49, 13.123], [3.319, 1.892, 11.648], [0.269, 10.106, 16.556], [2.338, 9.374, 18.224], [9.352, 1.574, 18.304]]}, "structure_after_r2SCAN": {"cell_angstrom": [10.5, 10.5, 29.0], "elements": "O O O O O O Si O O O O Si O Si O O O O O O Si Si O O O Si O O Si Si O O Si O O O Si Si O O O Si O Si O Si O O O O O Si Si Si O O Si Si O Si O Si O Si O O O Si O O O Si O O O Hf O O O Hf Hf Hf O O O Hf Hf O O O O O O O O O O O Hf O O Hf O Hf O Hf O O Hf Hf O O Hf O O Hf Hf Hf O O O O O Hf Hf Hf O O O O O O Hf O O O Hf Hf O O Hf Hf O O Rb Rb Rb O O O Rb Ti Rb O Ti Rb O O O", "tags": "100011010110110101000100011010111101001101001011100110001101101100100010121122221211212212122221111112212112212121122112222121111212211211122212111111111111111", "positions_angstrom": [[8.846, 7.055, 12.7], [0.661, 9.747, 7.976], [6.392, 0.08, 5.711], [7.056, 6.276, 7.601], [9.785, 1.978, 11.317], [6.623, 4.133, 9.32], [3.548, 4.322, 8.223], [1.149, 8.126, 12.536], [1.014, 5.761, 5.353], [2.173, 8.65, 10.036], [9.579, 9.788, 11.89], [2.032, 4.522, 5.652], [5.361, 7.117, 10.464], [7.078, 10.231, 9.492], [0.21, 8.219, 5.858], [8.479, 2.398, 9.301], [8.786, 9.761, 6.701], [3.638, 5.439, 9.35], [6.623, 9.384, 8.126], [3.448, 2.837, 8.87], [7.683, 5.137, 8.532], [5.848, 8.194, 11.547], [4.848, 4.446, 7.254], [6.923, 8.059, 5.776], [3.56, 4.6, 5.0], [10.318, 5.744, 9.27], [2.976, 6.633, 11.525], [0.083, 6.417, 7.765], [1.67, 9.946, 9.218], [8.781, 2.547, 7.726], [8.677, 10.441, 9.653], [7.214, 5.029, 13.033], [1.666, 7.542, 11.134], [6.537, 9.394, 10.786], [0.452, 0.403, 5.598], [1.404, 3.439, 11.951], [10.4, 6.648, 6.155], [6.131, 1.59, 6.279], [0.223, 4.186, 9.623], [9.378, 4.485, 11.745], [1.228, 3.154, 5.203], [10.541, 3.484, 11.174], [7.602, 1.926, 6.838], [0.953, 1.858, 6.164], [0.565, 6.675, 10.351], [5.069, 4.354, 5.647], [8.704, 5.901, 9.515], [5.444, 8.139, 13.014], [6.715, 2.881, 11.563], [2.431, 1.623, 6.774], [10.278, 2.245, 7.218], [8.805, 5.454, 12.89], [7.026, 2.674, 9.995], [3.51, 1.493, 7.966], [5.62, 2.829, 5.327], [5.017, 1.381, 7.432], [9.8, 0.433, 10.805], [6.015, 4.021, 12.549], [8.871, 6.285, 5.668], [4.227, 5.965, 10.747], [0.834, 0.385, 10.215], [7.275, 6.494, 6.01], [5.169, 3.435, 13.729], [9.927, 5.927, 15.592], [2.263, 4.556, 7.264], [8.531, 4.134, 7.594], [6.335, 1.201, 9.666], [10.399, 9.663, 6.531], [6.222, 5.468, 5.255], [3.064, 0.186, 8.775], [4.915, 4.813, 11.597], [7.186, 9.444, 6.59], [9.814, 9.872, 18.397], [4.665, 10.573, 23.944], [6.506, 9.919, 18.594], [9.894, 8.465, 19.888], [9.901, 2.927, 21.942], [8.161, 8.133, 23.898], [8.167, 10.576, 23.947], [6.412, 4.174, 23.526], [6.178, 3.166, 19.764], [8.164, 1.516, 22.421], [1.158, 1.74, 20.273], [9.64, 4.911, 19.07], [4.662, 2.88, 23.894], [1.262, 0.34, 18.449], [4.667, 6.76, 22.42], [9.914, 0.396, 22.133], [4.594, 9.508, 20.003], [4.661, 5.324, 23.952], [1.054, 6.933, 20.259], [2.907, 2.92, 21.941], [1.167, 5.32, 23.956], [9.909, 8.174, 21.941], [6.416, 0.397, 22.129], [8.133, 7.038, 20.204], [6.983, 4.531, 18.624], [2.625, 6.96, 18.14], [2.958, 8.191, 19.722], [8.206, 2.131, 20.227], [7.773, 8.386, 15.641], [6.416, 9.426, 23.519], [6.41, 2.924, 21.938], [8.189, 0.631, 18.796], [8.162, 5.325, 23.956], [0.989, 5.91, 18.418], [1.207, 9.458, 19.967], [1.157, 2.878, 23.897], [9.911, 4.175, 23.531], [6.318, 8.327, 19.895], [6.416, 5.645, 22.136], [4.638, 1.642, 20.28], [8.164, 6.764, 22.426], [4.712, 7.071, 20.3], [6.312, 1.822, 18.295], [2.918, 9.422, 23.519], [1.168, 6.758, 22.424], [10.117, 3.107, 19.779], [8.115, 10.586, 16.736], [2.923, 8.169, 21.934], [8.156, 2.882, 23.899], [4.671, 8.131, 23.892], [9.915, 5.648, 22.144], [4.611, 0.368, 18.51], [4.664, 1.511, 22.419], [9.683, 9.168, 16.36], [8.224, 9.67, 20.26], [6.656, 7.543, 17.949], [9.934, 7.398, 18.029], [1.172, 8.129, 23.891], [5.146, 10.093, 16.458], [2.915, 5.642, 22.134], [9.915, 9.427, 23.524], [4.48, 4.152, 19.586], [0.684, 5.314, 16.408], [1.165, 10.569, 23.95], [8.111, 6.04, 18.328], [2.99, 2.956, 19.823], [8.525, 5.703, 16.356], [2.912, 0.394, 22.13], [1.163, 1.51, 22.424], [2.913, 4.174, 23.526], [2.943, 1.705, 18.212], [6.416, 8.173, 21.934], [2.417, 4.932, 13.913], [10.344, 2.17, 15.384], [6.478, 2.09, 15.623], [9.844, 9.855, 14.429], [10.311, 7.464, 15.134], [9.723, 5.055, 14.19], [6.007, 6.26, 15.28], [6.699, 9.224, 16.794], [2.855, 8.621, 15.678], [1.472, 4.13, 19.242], [9.931, 8.556, 13.245], [3.479, 1.771, 11.74], [0.865, 10.307, 16.523], [2.95, 9.665, 18.192], [9.948, 1.893, 18.24]]}, "run_times": ["melt and quench of 2 cells with the learned potential PET-MAD, 64 runs (159 atoms): 2,963 to 5,869 s each on 4 vCPUs (AMD EPYC, Intel Xeon).", "r²SCAN relaxation, 126 runs (159 atoms): 98 to 1,283 s each on 16 vCPUs (AMD EPYC, Intel Xeon).", "HSE06 single point, 4 runs (159 atoms): 597 to 708 s each on 16 vCPUs (AMD EPYC)."]}